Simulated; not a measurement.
{"formula": "CrAs4", "space_group": "C2/c", "property": "band gap", "method": {"name": "HSE06, without phonons or spin–orbit coupling", "program": "dft", "known_error": "In our tests HSE06 closed several narrow gaps, of up to 0.3 eV, and an optical one of 0.75 eV. A zero can also be false where the real crystal has a lower symmetry."}, "notes": ["The run keeps the crystal's symmetry, so it could miss a gap that needs orbitals or charges to order.", "The remaining notes are on the crystal's structure and ground state.", "r²SCAN puts the magnetic metals Cr, Fe and Co too low in energy beside many of their compounds, so one that has been made can seem unstable, most of all where that element is among its competing phases.", "r²SCAN can give a metal moments that are too large, or that the real one lacks, and can choose the wrong order."], "caution": "The crystal's structure or ground state is in some doubt; see the notes after the results.", "structure": {"cell": {"a": 5.609, "b": 11.683, "c": 6.691, "beta": 113.17}, "sites": [["Cr", "4e", 0, 0.0773, 0.25], ["As", "8f", 0.2319, 0.2672, 0.8142], ["As", "8f", 0.24, 0.4294, 0.3377]], "relaxed_in": "r²SCAN", "starting_structure": "a calculated one from the Alexandria database"}, "values": {"band_gap_eV": 0.0}, "ground_state": {"method": "r²SCAN", "program": "dft", "energy_above_hull_meV_per_atom": 59, "band_gap_eV": 0.0, "magnetic_order": "antiferromagnetic"}, "notes_on_the_results": {"notes": ["The remaining notes are on the crystal's structure and ground state.", "Against the structure on which the magnetic orders were first compared, the lowest one's relaxation strains the crystal by up to 1.2%."]}, "run_times": {"this_property": ["HSE06 single point with band energies (20 atoms, 48 k-points, bands at 12 k-points, spin-polarised): 3.7 min on 32 vCPUs (Intel Xeon).", "HSE06 single point (20 atoms, 48 k-points, spin-polarised): 2.4 min on 32 vCPUs (Intel Xeon).", "Together these used 3.3 vCPU-hours."]}}